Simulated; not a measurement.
{"formula": "DyPdBi", "space_group": "F-43m", "property": "phonon spectrum", "method": {"name": "harmonic phonons by finite displacements in r²SCAN", "program": "Our DFT code for the forces and phonopy 4.13 for the interpolation, with our own scripts for the force constants and sums", "known_error": "In our tests on crystals that r²SCAN makes metals without moments, the entropy at 298 K was typically 2% from the measured one and at worst 13% too low (13 crystals), the highest optical frequency at Γ, without any longitudinal shift, typically 4% and at worst 14% (14), and the zone's boundary wasn't tested."}, "notes": ["The force constants are from frozen waves at 6 distinct wavevectors, on a superlattice that is at least 13 Å across.", "The electrons are smeared by 0.15 eV, which weakens any anomaly that comes from the Fermi surface.", "The sums over the modes are given whether or not the crystal survives to each temperature, and leave out anharmonicity, thermal expansion and the electrons' part.", "The sums also lack the part of the 4f electrons that are held in the core.", "The k-points can move a metal's low modes far: in our tests a denser mesh raised one by half in one metal, and made a large imaginary one real in another.", "An instability that the Fermi surface causes between the calculated wavevectors could be missed, as could a weak one to a uniform strain.", "The Debye temperature is that of a Debye spectrum with the same mean frequency, and can lie far from the usual one, which rests on the sound waves.", "The dispersion's lines are in the reciprocal axes of the conventional cell, and run from Γ up to the wave that doubles the primitive cell. A point with * is interpolated, which is least sure for the lowest branches, and can make a real mode imaginary.", "The vibrations are calculated without spin–orbit coupling, which can shift them with such heavy atoms.", "Our tests of these vibrations against measurement had no crystal with a partly filled 4f shell in the core.", "The remaining notes are on the crystal's structure and ground state.", "Dy is calculated as trivalent, with its 4f electrons held in the core, so their moment and levels are left out. Its PAW file is pslibrary's, regenerated with an added f projector that was set by agreement with VASP.", "Without spin–orbit coupling, the gap in r²SCAN of a compound of Pb, Bi or Po can be far wider than the real one, as it is in PbTe and Bi₂Te₃.", "The ground state's values with spin–orbit coupling are our DFT code's without it, plus the changes that VASP finds in r²SCAN, since our DFT code can't add it with our PAW files that hold 4f electrons in the core."], "caution": "Some of these results are doubtful; see the notes after them.", "values": {"has_imaginary_modes": false, "highest_frequency_cm-1": 146, "optical_frequencies_at_gamma_cm-1": [119, 119, 119, 138, 138, 138], "frequencies_at_zone_boundary_cm-1": {"L": [63, 63, 96, 100, 100, 129, 132, 140, 140], "X": [76, 76, 77, 91, 91, 125, 135, 143, 143]}, "dispersion_cm-1": {"(ζ, 0, 0)": {"ζ = 0": [0, 0, 0, 119, 119, 119, 138, 138, 138], "ζ = 1/4*": [24, 24, 45, 115, 117, 117, 140, 140, 141], "ζ = 1/2": [46, 46, 84, 103, 110, 110, 142, 142, 143], "ζ = 3/4*": [64, 64, 86, 100, 100, 112, 140, 143, 143], "ζ = 1": [76, 76, 77, 91, 91, 125, 135, 143, 143]}, "(ζ, ζ, 0)": {"ζ = 0": [0, 0, 0, 119, 119, 119, 138, 138, 138], "ζ = 1/4*": [33, 34, 62, 111, 114, 116, 139, 140, 144], "ζ = 1/2": [62, 63, 91, 100, 104, 116, 135, 139, 146], "ζ = 3/4*": [76, 79, 80, 88, 98, 126, 134, 141, 142], "ζ = 1": [76, 76, 77, 91, 91, 125, 135, 143, 143]}, "(ζ, ζ, ζ)": {"ζ = 0": [0, 0, 0, 119, 119, 119, 138, 138, 138], "ζ = 1/8*": [21, 21, 40, 116, 117, 117, 139, 139, 141], "ζ = 1/4*": [40, 40, 75, 111, 112, 112, 140, 140, 144], "ζ = 3/8*": [56, 56, 95, 105, 105, 114, 140, 140, 141], "ζ = 1/2": [63, 63, 96, 100, 100, 129, 132, 140, 140]}}, "density_of_states": {"bin_width_cm-1": 10, "percent_of_modes": [0, 0, 1, 1, 2, 4, 7, 9, 6, 11, 12, 8, 5, 13, 20]}, "mean_frequency_cm-1": 106, "mean_frequency_by_element_cm-1": {"Dy": 105, "Pd": 116, "Bi": 95}, "debye_temperature_of_the_mean_frequency_K": 202, "widest_gap_cm-1": 0, "zero_point_energy_meV_per_atom": 19.6, "vibrational_free_energy_meV_per_atom": {"50 K": 19, "100 K": 12, "200 K": -16, "298 K": -55, "600 K": -221, "1000 K": -501}, "vibrational_entropy_J_per_K_mol_atoms": {"50 K": 6.6, "100 K": 18.3, "200 K": 33.8, "298 K": 43.4, "600 K": 60.6, "1000 K": 73.3}, "isochoric_heat_capacity_J_per_K_mol_atoms": {"50 K": 12.5, "100 K": 20.5, "200 K": 23.7, "298 K": 24.4, "600 K": 24.8, "1000 K": 24.9}, "isochoric_specific_heat_at_298_K_J_per_g_K": 0.153, "mean_on_site_force_constant_N_per_m": {"Dy": 114, "Pd": 91, "Bi": 122}, "rms_displacement_along_one_axis_at_298_K_Å": {"Dy": 0.08, "Pd": 0.089, "Bi": 0.078}, "rms_displacement_along_one_axis_at_0_K_Å": {"Dy": 0.033, "Pd": 0.039, "Bi": 0.031}}, "structure": {"cell": {"a": 6.668}, "sites": [["Dy", "4a", 0, 0, 0], ["Pd", "4c", 0.25, 0.25, 0.25], ["Bi", "4b", 0.5, 0.5, 0.5]], "relaxed_in": "r²SCAN", "starting_structure": "a calculated one from the Materials Project"}, "ground_state": {"method": "r²SCAN", "program": "our DFT code", "energy_above_hull_meV_per_atom": 0, "magnetic_order_without_4f_moments": "none"}, "repeats": [{"of": "harmonic phonons", "report": ["VASP repeated the harmonic phonons with r²SCAN, on our DFT code's structure, at all its wavevectors.", "Stability of the harmonic phonons in r²SCAN: no mode is imaginary at the wavevectors that were calculated, and the interpolation finds none between them, though it can miss a weak instability to a uniform strain.", "At Γ the optical modes are at 119 (×3) and 138 (×3) cm⁻¹. The whole spectrum's top is 146 cm⁻¹.", "On the zone's boundary, where a wave doubles the cell, the lowest mode at each point is 63 cm⁻¹ at L and 76 cm⁻¹ at X. The softest has 37% of its kinetic energy on Bi, 35% on Pd and 28% on Dy, and moves the atoms mostly across the wavevector. Pd moves furthest.", "The spectrum has no gap wider than 6 cm⁻¹.", "The mean frequency is 106 cm⁻¹. By element it is 105 for Dy, 116 for Pd and 95 for Bi. At 298 K the root-mean-square displacement along one axis is 0.080 Å for Dy, 0.089 Å for Pd and 0.078 Å for Bi.", "The zero-point energy is 19.6 meV per atom, and the vibrational free energy, with it, is −55 meV per atom at 298 K, −221 at 600 K and −501 at 1000 K. At 298 K the entropy is 43.4 and the heat capacity at constant volume 24.4 J/(K·mol of atoms), which is 98% of 3R. These leave out anharmonicity, thermal expansion and the electrons' part.", "For this check both codes moved the atoms by about 0.025 Å, and not the first run's 0.003, so our test by energy that the electrons kept their state is looser. VASP's energy at rest isn't tested, since the codes' energies can't be compared.", "The f projector that our DFT code uses for Dy was set by agreement with VASP, so the two codes aren't wholly independent here.", "VASP repeated the forces on our DFT code's structure."], "run_times": {"this_calculation": ["Our DFT code, r²SCAN single point, 14 runs: from 16 s (3 atoms, 12×12×12 k-mesh) to 66 s (12 atoms, 432 k-points) on 16 vCPUs (AMD EPYC), summing to 10 min.", "phonopy, phonon spectrum and thermal properties from given force constants (3 atoms): 2 s on 4 vCPUs (AMD EPYC)."]}}], "notes_on_the_results": {"notes": ["The zone's boundary is listed only where a wave doubles the cell. The softest mode there has 37% of its kinetic energy on Bi, 35% on Pd and 28% on Dy, and moves the atoms mostly across the wavevector. Pd moves furthest.", "The spectrum has no gap wider than 6 cm⁻¹.", "It's calculated as a metal, without LO–TO splitting, so if the real crystal has a gap, the top of each band of modes may be too low."]}, "run_times": {"this_property": ["Our DFT code, r²SCAN single point (3 atoms, 12×12×12 k-mesh): 9 s on 4 vCPUs (AMD EPYC).", "Our DFT code, r²SCAN single point, 14 runs: from 18 s (3 atoms, 12×12×12 k-mesh) to 69 s (12 atoms, 432 k-points) on 16 vCPUs (AMD EPYC), summing to 9.9 min.", "phonopy, phonon spectrum and thermal properties from given force constants (3 atoms): 2 s on 4 vCPUs (AMD EPYC).", "phonopy, phonon density of states from given force constants (3 atoms): 2 s on 4 vCPUs (AMD EPYC).", "phonopy, phonon dispersion from given force constants (3 atoms): 2 s on 4 vCPUs (AMD EPYC).", "Together these used 2.7 vCPU-hours."]}}